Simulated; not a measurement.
{"formula": "SiC", "space_group": "R3m", "property": "electric field gradients and quadrupole couplings", "method": {"name": "r²SCAN", "program": "dft", "known_error": "In our tests on 74 crystals, 83 quadrupole couplings of various elements lay typically 10% from the measured ones, and within 25% four times in five, though small ones can be far off."}, "notes": ["The gradients are for atoms at rest. Vzz is the tensor's principal value of largest size. A site's number counts its element's sites in the structure's order.", "The remaining notes are on the crystal's structure and ground state.", "A crystal with this formula and space group has been made, but this one began from another, predicted structure, and needn't have the same arrangement of atoms.", "The gap in r²SCAN is typically 20 to 30% too narrow, by our tests."], "structure": {"cell": {"a": 3.078, "c": 211.502}, "sites": [["Si", "3a", 0, 0, 0], ["Si", "3a", 0, 0, 0.0238], ["Si", "3a", 0, 0, 0.0476], ["Si", "3a", 0, 0, 0.0952], ["Si", "3a", 0, 0, 0.1191], ["Si", "3a", 0, 0, 0.1667], ["Si", "3a", 0, 0, 0.1905], ["Si", "3a", 0, 0, 0.2381], ["Si", "3a", 0, 0, 0.2619], ["Si", "3a", 0, 0, 0.3095], ["Si", "3a", 0, 0, 0.3452], ["Si", "3a", 0, 0, 0.3929], ["Si", "3a", 0, 0, 0.4167], ["Si", "3a", 0, 0, 0.4643], ["Si", "3a", 0, 0, 0.4881], ["Si", "3a", 0, 0, 0.5357], ["Si", "3a", 0, 0, 0.5595], ["Si", "3a", 0, 0, 0.6071], ["Si", "3a", 0, 0, 0.631], ["Si", "3a", 0, 0, 0.6548], ["Si", "3a", 0, 0, 0.7024], ["Si", "3a", 0, 0, 0.7381], ["Si", "3a", 0, 0, 0.7738], ["Si", "3a", 0, 0, 0.8095], ["Si", "3a", 0, 0, 0.8452], ["Si", "3a", 0, 0, 0.881], ["Si", "3a", 0, 0, 0.9167], ["Si", "3a", 0, 0, 0.9524], ["C", "3a", 0, 0, 0.0089], ["C", "3a", 0, 0, 0.0327], ["C", "3a", 0, 0, 0.0566], ["C", "3a", 0, 0, 0.1042], ["C", "3a", 0, 0, 0.128], ["C", "3a", 0, 0, 0.1756], ["C", "3a", 0, 0, 0.1994], ["C", "3a", 0, 0, 0.247], ["C", "3a", 0, 0, 0.2708], ["C", "3a", 0, 0, 0.3185], ["C", "3a", 0, 0, 0.3542], ["C", "3a", 0, 0, 0.4018], ["C", "3a", 0, 0, 0.4256], ["C", "3a", 0, 0, 0.4732], ["C", "3a", 0, 0, 0.497], ["C", "3a", 0, 0, 0.5446], ["C", "3a", 0, 0, 0.5685], ["C", "3a", 0, 0, 0.6161], ["C", "3a", 0, 0, 0.6399], ["C", "3a", 0, 0, 0.6637], ["C", "3a", 0, 0, 0.7114], ["C", "3a", 0, 0, 0.7471], ["C", "3a", 0, 0, 0.7828], ["C", "3a", 0, 0, 0.8185], ["C", "3a", 0, 0, 0.8542], ["C", "3a", 0, 0, 0.8899], ["C", "3a", 0, 0, 0.9256], ["C", "3a", 0, 0, 0.9613]], "relaxed_in": "r²SCAN", "starting_structure": "a calculated one from the Materials Project"}, "values": {"sites": {"Si1": {"Vzz_1e21_V_per_m2": 0.199, "asymmetry": 0.0}, "Si2": {"Vzz_1e21_V_per_m2": 0.31, "asymmetry": 0.0}, "Si3": {"Vzz_1e21_V_per_m2": 0.27, "asymmetry": 0.0}, "Si4": {"Vzz_1e21_V_per_m2": 0.2, "asymmetry": 0.0}, "Si5": {"Vzz_1e21_V_per_m2": 0.27, "asymmetry": 0.0}, "Si6": {"Vzz_1e21_V_per_m2": 0.2, "asymmetry": 0.0}, "Si7": {"Vzz_1e21_V_per_m2": 0.28, "asymmetry": 0.0}, "Si8": {"Vzz_1e21_V_per_m2": 0.2, "asymmetry": 0.0}, "Si9": {"Vzz_1e21_V_per_m2": 0.28, "asymmetry": 0.0}, "Si10": {"Vzz_1e21_V_per_m2": -0.061, "asymmetry": 0.0}, "Si11": {"Vzz_1e21_V_per_m2": -0.051, "asymmetry": 0.0}, "Si12": {"Vzz_1e21_V_per_m2": 0.2, "asymmetry": 0.0}, "Si13": {"Vzz_1e21_V_per_m2": 0.28, "asymmetry": 0.0}, "Si14": {"Vzz_1e21_V_per_m2": 0.2, "asymmetry": 0.0}, "Si15": {"Vzz_1e21_V_per_m2": 0.28, "asymmetry": 0.0}, "Si16": {"Vzz_1e21_V_per_m2": 0.2, "asymmetry": 0.0}, "Si17": {"Vzz_1e21_V_per_m2": 0.28, "asymmetry": 0.0}, "Si18": {"Vzz_1e21_V_per_m2": 0.2, "asymmetry": 0.0}, "Si19": {"Vzz_1e21_V_per_m2": 0.31, "asymmetry": 0.0}, "Si20": {"Vzz_1e21_V_per_m2": 0.27, "asymmetry": 0.0}, "Si21": {"Vzz_1e21_V_per_m2": -0.06, "asymmetry": 0.0}, "Si22": {"Vzz_1e21_V_per_m2": -0.054, "asymmetry": 0.0}, "Si23": {"Vzz_1e21_V_per_m2": -0.054, "asymmetry": 0.0}, "Si24": {"Vzz_1e21_V_per_m2": -0.053, "asymmetry": 0.0}, "Si25": {"Vzz_1e21_V_per_m2": -0.051, "asymmetry": 0.0}, "Si26": {"Vzz_1e21_V_per_m2": -0.051, "asymmetry": 0.0}, "Si27": {"Vzz_1e21_V_per_m2": -0.053, "asymmetry": 0.0}, "Si28": {"Vzz_1e21_V_per_m2": -0.051, "asymmetry": 0.0}, "C1": {"Vzz_1e21_V_per_m2": 0.04, "asymmetry": 0.0, "Vzz_axis": "along c (towards a neighbouring Si)"}, "C2": {"Vzz_1e21_V_per_m2": 0.048, "asymmetry": 0.0, "Vzz_axis": "along c (towards a neighbouring Si)"}, "C3": {"Vzz_1e21_V_per_m2": 0.011, "asymmetry": 0.0, "Vzz_axis": "along c (towards a neighbouring Si)"}, "C4": {"Vzz_1e21_V_per_m2": 0.042, "asymmetry": 0.0, "Vzz_axis": "along c (towards a neighbouring Si)"}, "C5": {"Vzz_1e21_V_per_m2": 0.013, "asymmetry": 0.0, "Vzz_axis": "along c (towards a neighbouring Si)"}, "C6": {"Vzz_1e21_V_per_m2": 0.043, "asymmetry": 0.0, "Vzz_axis": "along c (towards a neighbouring Si)"}, "C7": {"Vzz_1e21_V_per_m2": 0.015, "asymmetry": 0.0, "Vzz_axis": "along c (towards a neighbouring Si)"}, "C8": {"Vzz_1e21_V_per_m2": 0.043, "asymmetry": 0.0, "Vzz_axis": "along c (towards a neighbouring Si)"}, "C9": {"Vzz_1e21_V_per_m2": 0.014, "asymmetry": 0.0, "Vzz_axis": "along c (towards a neighbouring Si)"}, "C10": {"Vzz_1e21_V_per_m2": 0.199, "asymmetry": 0.0, "Vzz_axis": "along c (towards a neighbouring Si)"}, "C11": {"Vzz_1e21_V_per_m2": 0.2, "asymmetry": 0.0, "Vzz_axis": "along c (towards a neighbouring Si)"}, "C12": {"Vzz_1e21_V_per_m2": 0.042, "asymmetry": 0.0, "Vzz_axis": "along c (towards a neighbouring Si)"}, "C13": {"Vzz_1e21_V_per_m2": 0.014, "asymmetry": 0.0, "Vzz_axis": "along c (towards a neighbouring Si)"}, "C14": {"Vzz_1e21_V_per_m2": 0.042, "asymmetry": 0.0, "Vzz_axis": "along c (towards a neighbouring Si)"}, "C15": {"Vzz_1e21_V_per_m2": 0.014, "asymmetry": 0.0, "Vzz_axis": "along c (towards a neighbouring Si)"}, "C16": {"Vzz_1e21_V_per_m2": 0.044, "asymmetry": 0.0, "Vzz_axis": "along c (towards a neighbouring Si)"}, "C17": {"Vzz_1e21_V_per_m2": 0.015, "asymmetry": 0.0, "Vzz_axis": "along c (towards a neighbouring Si)"}, "C18": {"Vzz_1e21_V_per_m2": 0.041, "asymmetry": 0.0, "Vzz_axis": "along c (towards a neighbouring Si)"}, "C19": {"Vzz_1e21_V_per_m2": 0.048, "asymmetry": 0.0, "Vzz_axis": "along c (towards a neighbouring Si)"}, "C20": {"Vzz_1e21_V_per_m2": 0.011, "asymmetry": 0.0, "Vzz_axis": "along c (towards a neighbouring Si)"}, "C21": {"Vzz_1e21_V_per_m2": 0.2, "asymmetry": 0.0, "Vzz_axis": "along c (towards a neighbouring Si)"}, "C22": {"Vzz_1e21_V_per_m2": 0.199, "asymmetry": 0.0, "Vzz_axis": "along c (towards a neighbouring Si)"}, "C23": {"Vzz_1e21_V_per_m2": 0.199, "asymmetry": 0.0, "Vzz_axis": "along c (towards a neighbouring Si)"}, "C24": {"Vzz_1e21_V_per_m2": 0.2, "asymmetry": 0.0, "Vzz_axis": "along c (towards a neighbouring Si)"}, "C25": {"Vzz_1e21_V_per_m2": 0.2, "asymmetry": 0.0, "Vzz_axis": "along c (towards a neighbouring Si)"}, "C26": {"Vzz_1e21_V_per_m2": 0.2, "asymmetry": 0.0, "Vzz_axis": "along c (towards a neighbouring Si)"}, "C27": {"Vzz_1e21_V_per_m2": 0.2, "asymmetry": 0.0, "Vzz_axis": "along c (towards a neighbouring Si)"}, "C28": {"Vzz_1e21_V_per_m2": 0.2, "asymmetry": 0.0, "Vzz_axis": "along c (towards a neighbouring Si)"}}}, "ground_state": {"method": "r²SCAN", "program": "dft", "energy_above_hull_meV_per_atom": 0, "magnetic_order": "none"}, "notes_on_the_results": {"notes": ["By Löwdin's projections, C11's p orbital along the axis of Vzz holds 1.27 electrons, and the two across it 1.29 each on average; C26's p orbital along the axis of Vzz holds 1.27 electrons, and the two across it 1.29 each on average; C28's p orbital along the axis of Vzz holds 1.27 electrons, and the two across it 1.29 each on average. These counts move charge from anions to cations, so they compare only between sites with like neighbours, and to about 0.03 electron. In our tests an imbalance of under 0.2 electron followed the gradient poorly."]}, "run_times": {"this_property": ["r²SCAN single point with electric field gradients (56 atoms, 169 k-points): 44 s on 16 vCPUs (Intel Xeon).", "r²SCAN single point (56 atoms, 169 k-points): 52 s on 16 vCPUs (Intel Xeon).", "Together these used 26 vCPU-minutes."]}}